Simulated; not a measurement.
{"formula": "Gd2GeO5", "space_group": "Pnma", "property": "surface energy and band edges", "of": {"face": "(0 0 1)", "termination": "O, with Gd at 0.15 Å beneath it as cut"}, "method": {"name": "r²SCAN on a slab, with HSE06 for the band edges that are marked so", "program": "dft", "known_error": "Magnets with a gap are untested, and on ten faces of other crystals ionisation energies were on average 0.8 eV too low in r²SCAN and 0.4 eV off in HSE06, and up to 1.7 and 1.1 too low."}, "notes": ["The slab was started in the crystal's magnetic order, and no other was tried at the face.", "The band edges are the crystal's own, and leave out the face's states in the gap.", "The moments are sizes, for each element's outermost atoms, however deep those lie. Each is within a sphere whose radius is about 0.4 of its atom's shortest bond, so a change in that bond at the face changes the value by that alone.", "The cut breaks 10.2 Gd–O (2.29 to 2.47 Å) and 5.1 Ge–O (1.82 Å) bonds per nm², for the two new faces together.", "The slab's atoms weren't shaken in DFT, so any distortion that orders the orbitals at the face may have been missed. In our tests with a U on six faces whose ions have a choice of orbitals, shaking lowered two surface energies, by 12 and 23%.", "The slab is bare and stoichiometric. A learned potential (PET-OMat, with Tb for Gd) chose its cut and starting positions, from which r²SCAN relaxed it, with its middle held. A reconstruction may have been missed.", "The remaining notes are on the crystal's structure and ground state.", "The gap in r²SCAN is typically 20 to 30% too narrow, by our tests.", "r²SCAN can choose the wrong magnetic order, or give one to a crystal that really has none."], "caution": "Some of these results are doubtful; see the notes after them.", "structure": {"cell": {"a": 10.435, "b": 3.758, "c": 11.086}, "sites": [["Gd", "4c", 0.1028, 0.25, 0.2181], ["Gd", "4c", 0.1368, 0.25, 0.5555], ["Ge", "4c", 0.1816, 0.25, 0.8754], ["O", "4c", 0.0186, 0.25, 0.841], ["O", "4c", 0.2232, 0.25, 0.033], ["O", "4c", 0.2652, 0.25, 0.7313], ["O", "4c", 0.268, 0.25, 0.3779], ["O", "4c", 0.4905, 0.25, 0.104]], "relaxed_in": "r²SCAN", "starting_structure": "a guess, made by putting other elements into another crystal's structure, and relaxing or resizing it with learned potentials", "slab": {"atoms": 64, "thickness_A": 22.2, "surface_cell": {"a": 3.76, "b": 10.44, "gamma": 90.0}}}, "values": {"surface_energy_J_per_m2": 1.49, "ionisation_energy_eV": 5.58, "electron_affinity_eV": 1.63, "ionisation_energy_hse06_eV": 6.38, "electron_affinity_hse06_eV": 1.24, "gap_at_face_eV": 1.67, "empty_surface_states_below_conduction_bottom_eV": 2.27, "tensile_surface_stress_averaged_over_directions_N_per_m": 2.6, "outer_atoms_move_out_from_slab_middle_A": {"O": 0.03}, "moment_within_spheres_of_topmost_atoms_μB": {"Gd": 6.8}, "their_moment_within_spheres_in_the_crystal_μB": {"Gd": 6.86}}, "ground_state": {"method": "r²SCAN", "program": "dft", "energy_above_hull_meV_per_atom": 7, "magnetic_order": "ferrimagnetic", "kind_of_order_is_decided_in_this_method": false}, "notes_on_the_results": {"notes": ["Another cut of this face, which the learned potential puts about as low or lower, wasn't calculated to the end or failed a check.", "The remaining notes are on the crystal's structure and ground state.", "The crystal lies 7 meV per atom above another structure of this formula, one from the Materials Project in space group P2_1/c.", "The magnetic order is undecided, since the lowest states are too close to rank with confidence.", "The gap depends on the order: in r²SCAN and on the same k-points, another state, with opposed spins and no net moment, has a gap that is 0.06 eV wider."]}, "run_times": {"this_property": ["The learned potential PET-OMat, first guess at the structure, which DFT may not use (32 atoms): 9 s on 4 vCPUs (AMD EPYC).", "The learned potential PET-OMat, screening and relaxations of candidate slabs, 4 runs: from 1.9 min (at most 96 atoms, 1 face) to 8.2 min (at most 96 atoms, 9 faces) on 16 vCPUs, summing to 22 min.", "r²SCAN relaxation in a fixed cell, 6 runs (spin-polarised, cell with vacuum): from 47 s (32 atoms, 10 k-points, 6 steps) to 9.4 min (192 atoms, 4 k-points, 6 steps) on 16 vCPUs (AMD EPYC), summing to 23 min.", "r²SCAN single point, 14 runs (spin-polarised): from 27 s (32 atoms, 36 k-points) to 5.7 min (192 atoms, 4 k-points, cell with vacuum) on 16 vCPUs (AMD EPYC), summing to 23 min.", "r²SCAN single point, 2 runs (spin-polarised): 4.2 min (64 atoms, 288 k-points) and 15 min (128 atoms, 48 k-points, cell with vacuum) on 32 vCPUs.", "r²SCAN single point with band energies, 4 runs (spin-polarised): from 24 s (32 atoms, 24 k-points, bands at 1 k-point) to 20 min (192 atoms, 4 k-points, bands at 14 k-points, cell with vacuum) on 16 vCPUs (AMD EPYC), summing to 26 min.", "r²SCAN single point with band energies (32 atoms, 12 k-points, bands at 1 k-point, spin-polarised): 49 s on 4 vCPUs (AMD EPYC).", "HSE06 single point with band energies (32 atoms, 12 k-points, bands at 3 k-points, spin-polarised): 95 s on 16 vCPUs (AMD EPYC).", "HSE06 single point, 3 runs (spin-polarised, cell with vacuum): from 3.0 min (32 atoms, 8 k-points) to 7.8 min (128 atoms, 2 k-points) on 16 vCPUs (AMD EPYC), summing to 14 min.", "Together these used 39 vCPU-hours.", "These runs were for 4 cuts of its faces together."]}}